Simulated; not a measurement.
{"formula": "Ba2InSbS5", "space_group": "Cmc2_1", "property": "Mössbauer parameters", "of": {"nucleus": "121Sb"}, "method": {"name": "r²SCAN+rVV10", "program": "dft", "known_error": "In our tests its isomer shifts missed 16 measured ones by 0.5 mm/s on average, and its quadrupole couplings missed 83 measured ones of various elements, three of them Sb's, by 10% in the median."}, "notes": ["The parameters are for atoms at rest. Velocities are for the γ ray of 37.13 keV. The coupling is eQVzz, for the ground level's tabulated quadrupole moment Q of −543 mb (Stone, IAEA, INDC(NDS)-0833, 2021).", "The isomer shift is against InSb, from the density at the nucleus by a straight line that is fitted to the measured shifts of 16 sites. In our tests that line put InSb itself at +0.47 mm/s, and not at zero. How well it ranks similar crystals hasn't been tested.", "Spin–orbit coupling is left out, which can move the gradients at and beside In and Sb. In our tests it moved some heavy elements' by next to nothing, and Bi's in Bi₂Se₃ by over half.", "The remaining notes are on the crystal's structure and ground state.", "The gap in r²SCAN+rVV10 is typically 20 to 30% too narrow, by our tests."], "values": {"sites": {"Sb": {"isomer_shift_mm_per_s": -7.77, "quadrupole_coupling_mm_per_s": 7.63, "Vzz_1e21_V_per_m2": -17.4, "asymmetry": 0.01, "Vzz_axis": "along b (towards a neighbouring S)"}}}, "structure": {"cell": {"a": 4.148, "b": 18.252, "c": 12.728}, "sites": [["Ba", "4a", 0, 0.1127, 0], ["Ba", "4a", 0, 0.131, 0.3808], ["In", "4a", 0, 0.4413, 0.2404], ["Sb", "4a", 0, 0.2189, 0.6664], ["S", "4a", 0, 0.0419, 0.6339], ["S", "4a", 0, 0.2833, 0.0289], ["S", "4a", 0, 0.3131, 0.3197], ["S", "4a", 0, 0.3528, 0.6877], ["S", "4a", 0, 0.4959, 0.909]], "relaxed_in": "r²SCAN+rVV10", "starting_structure": "a calculated one from the Alexandria database"}, "ground_state": {"method": "r²SCAN+rVV10", "program": "dft", "energy_above_hull_meV_per_atom": 10, "magnetic_order": "none"}, "notes_on_the_results": {"notes": ["By Löwdin's projections, Sb's valence shell holds 1.89 s and 2.27 p electrons, of which the p orbital along the axis of Vzz holds 0.80 electrons, and the two across it 0.74 each on average. These counts move charge from anions to cations, so they compare only between sites with like neighbours, and to about 0.03 electron. In our tests an imbalance of under 0.2 electron followed the gradient poorly. In a few test crystals an s electron was worth about −19 mm/s of shift, and a p electron +1."]}, "run_times": {"this_property": ["r²SCAN+rVV10 single point with electric field gradients (18 atoms, 80 k-points): 19 s on 16 vCPUs (AMD EPYC).", "r²SCAN+rVV10 single point (18 atoms, 80 k-points): 24 s on 16 vCPUs (AMD EPYC).", "Together these used 11 vCPU-minutes."]}}